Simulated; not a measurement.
{"formula": "Mg3BiSb", "space_group": "P3m1", "property": "electronic permittivity and Born charges", "method": {"name": "HSE06 perturbation theory, with the ions held, on the structure from r²SCAN+rVV10", "program": "dft", "known_error": "In our tests of HSE06 on 19 crystals without moments, the electronic permittivity was typically 2% from the measured one, and at worst 35% too low."}, "notes": ["The indices and the reflectance, at normal incidence, hold well below the gap and above the vibrations, and the polarisability is by Clausius and Mossotti's relation. A single permittivity is a mean over directions, and the single index and the reflectance follow from the mean electronic permittivity. The principal indices are listed lowest first, and the birefringence is their spread.", "Tensors have x along a and y in the plane of a and b, and a Born tensor is that of the atom at its site's listed position, with a row for each direction of the field. An element's sites are numbered in the structure's order.", "The structure's stability wasn't tested in HSE06.", "The remaining notes are on the crystal's structure and ground state.", "The ground state's two gaps alone don't show whether spin–orbit coupling has inverted the bands.", "Without spin–orbit coupling, the gap in r²SCAN+rVV10 of a compound of Pb, Bi or Po can be far wider than the real one, as it is in PbTe and Bi₂Te₃.", "With spin–orbit coupling a gap in r²SCAN+rVV10 is usually too narrow, unless the bands are inverted, so it needn't be nearer the real one than the gap without."], "caution": "Some of these results are doubtful; see the notes after them.", "structure": {"cell": {"a": 4.599, "c": 7.295}, "sites": [["Mg", "1a", 0, 0, 0], ["Mg", "1b", "1/3", "2/3", 0.2624], ["Mg", "1c", "2/3", "1/3", 0.6403], ["Bi", "1a", 0, 0, 0.412], ["Sb", "1b", "1/3", "2/3", 0.8627]], "relaxed_in": "r²SCAN+rVV10", "starting_structure": "a calculated one from the Materials Project"}, "values": {"electronic_permittivity": 13.3, "refractive_index": 3.64, "principal_refractive_indices": [3.56, 3.56, 3.808], "birefringence": 0.248, "reflectance_below_the_gap": 0.324, "electronic_polarisability_Å3_per_formula_unit": 25.6, "electronic_permittivity_tensor": [[12.7, 0, 0], [0, 12.7, 0], [0, 0, 14.5]], "born_charges_e": [{"site": "Mg1", "mean": 1.85, "tensor": [[1.81, 0, 0], [0, 1.81, 0], [0, 0, 1.95]]}, {"site": "Mg2", "mean": 1.81, "tensor": [[1.86, 0, 0], [0, 1.86, 0], [0, 0, 1.72]]}, {"site": "Mg3", "mean": 3.26, "tensor": [[3.28, 0, 0], [0, 3.28, 0], [0, 0, 3.24]]}, {"site": "Bi", "mean": -3.35, "tensor": [[-3.43, 0, 0], [0, -3.43, 0], [0, 0, -3.2]]}, {"site": "Sb", "mean": -3.58, "tensor": [[-3.52, 0, 0], [0, -3.52, 0], [0, 0, -3.71]]}]}, "ground_state": {"method": "r²SCAN+rVV10", "program": "dft", "energy_above_hull_meV_per_atom": 6, "magnetic_order": "none"}, "notes_on_the_results": {"notes": ["Where the gap without exact exchange is narrow or closed, as it is here, HSE06's electronic permittivity can be far off.", "Spin–orbit coupling more than halves the gap in r²SCAN+rVV10, so these values, which leave it out, may be far off."]}, "run_times": {"this_property": ["HSE06 single point (5 atoms, 75 k-points): 10 s on 16 vCPUs (Intel Xeon).", "HSE06 DFPT permittivity and Born charges with their ground state (5 atoms, 75 k-points, 1,152-point k-mesh for the field's response in a reduced basis, 4,800-point k-mesh for the sum of the electric susceptibility, 18-point k-mesh for the exact exchange in that response): 8.1 min on 32 vCPUs (AMD EPYC).", "Together these used 4.3 vCPU-hours."]}}